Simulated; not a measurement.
{"formula": "La12MgSi5", "space_group": "Immm", "property": "magnetic ground state among collinear orders", "method": {"name": "r²SCAN", "program": "dft", "known_error": "On metals with no moment on V to Ni or in an f shell in our tests, it told rightly whether a magnet has a net moment or is an antiferromagnet in 4 of 7, gave moments to 7 of 18 that have no magnetic order, and made weak magnets' moments several times too large. Its competing phases and elements may have used any of our builds. Put on one zero, their energies agreed within 0.13 meV per atom in nine of ten, but about one magnetic run in fifty ended in another state."}, "notes": ["The moments are spins alone, and a site's is that within a sphere whose radius is about 0.4 of its atom's shortest bond.", "A label such as La1 counts that element's sites, in the structure's order."], "caution": "Some of these results are doubtful; see the notes after them.", "structure": {"cell": {"a": 10.069, "b": 10.331, "c": 10.803}, "sites": [["La", "8l", 0, 0.2004, 0.2671], ["La", "8m", 0.2952, 0, 0.1812], ["La", "8n", 0.2356, 0.3229, 0], ["Mg", "2a", 0, 0, 0], ["Si", "2c", 0.5, 0.5, 0], ["Si", "4h", 0, 0.3809, 0.5], ["Si", "4j", 0.5, 0, 0.3892]], "relaxed_in": "r²SCAN", "starting_structure": "a calculated one from the Alexandria database"}, "values": {"magnetic_order": "antiferromagnetic", "kind_of_order_is_decided_in_this_method": true, "net_moment_μB_per_formula_unit": 0.0, "site_moments_μB": {"La1": [0.22, -0.22, 0.08, -0.08], "La2": [0.03, -0.03], "La3": [0.04, -0.04], "Mg": [0.12, -0.12]}, "list_of_orders": [{"order": "spins opposed in all of the La1–La1 pairs at 5.16 Å and all at 6.49 Å", "energy_meV_per_magnetic_atom": -35}, {"order": "spins opposed in half of the La1–La1 pairs at 5.16 Å and none at 6.49 Å", "energy_meV_per_magnetic_atom": -31}, {"order": "spins opposed in 1/4 of the La1–La2 pairs at 3.75 Å, all of the La2–La2 pairs at 3.90 Å, half of the La1–La1 pairs at 5.16 Å and none at 6.49 Å", "energy_meV_per_magnetic_atom": -25}, {"order": "parallel spins", "energy_meV_per_magnetic_atom": 0}]}, "ground_state": {"method": "r²SCAN", "program": "dft", "energy_above_hull_meV_per_atom": 41}, "notes_on_the_results": {"notes": ["By their coarse meshes of k-points, the list's energies can be several meV off.", "Spins are parallel out to 5.15 Å, and opposed in all of the La1–La1 pairs at 6.52 Å and in none at 7.10 Å. Each spin is spread over several atoms or lies between them. The spin density's absolute value adds up to 4.17 μB per formula unit, and the moments within atomic spheres, without their signs, to 1.01. The state that counts as parallel spins has a net moment of 1.85 μB per formula unit. DFT often gives a metal weak moments that the real one lacks, so this one's may not be real.", "This is the lowest state found from 18 collinear starts. The list's distances and energies, per magnetic atom, are from rougher runs with fewer k-points, on the structure relaxed from parallel spins. The order that ends lowest has none of La1–La1 at 5.16 Å and all at 6.49 Å opposed. With the two compared states relaxed and with the full k-points, this state lies 38 meV per magnetic atom below parallel spins. Most of the moment lies outside the spheres of the atoms that count as magnetic, so these energies aren't couplings between those atoms' spins. The list leaves out the starts that lost their opposed spins, or that were compared only on other k-points, and some higher states. The atoms that count as magnetic here are 1/6 of the La.", "In its magnetic order, a distortion strains the crystal by up to 0.2% and shifts atoms by up to 0.02 Å, which is averaged out in the structure that is given."]}}